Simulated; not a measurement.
{"formula": "C9H18O5", "space_group": "P2_1", "property": "relaxed structure and formation energy", "method": {"name": "r²SCAN+rVV10", "program": "dft", "known_error": "On molecular and organic crystals with hydrogen in our tests, none with a Hubbard U, it put 14 formation energies 0.1 eV per atom below their measured enthalpies, and made volumes 5% too small, on average. Its competing phases and elements may have used any of our builds. Put on one zero, their energies agreed within 0.13 meV per atom in nine of ten, but about one magnetic run in fifty ended in another state."}, "notes": ["The hull is built from a list of measured and predicted phases of these elements, in the same method. Most of those were relaxed by a learned potential and then loosely by DFT, which in a few left the potential's cell as it was.", "The formation energy leaves out zero-point energy, which matters with so much hydrogen.", "The cohesive energy is relative to free atoms, and not to free molecules.", "An organic compound can lie far above the hull and still keep, since its bonds change only over high barriers.", "The groups are judged by their atoms' distances, and leave out bonds to metals.", "A label such as C1 counts that element's sites, in the structure's order.", "The formation energy is relative to graphite, H₂ molecules and O₂ molecules.", "Our list of phases has no other structure of this formula, so none was compared.", "In a crystal of molecules, the gap in r²SCAN+rVV10 was typically 35 to 45% narrower than by G₀W₀ in our tests."], "values": {"formation_energy_eV_per_atom": -0.43, "energy_above_hull_meV_per_atom": 150, "cohesive_energy_eV_per_atom": 4.36, "band_gap_eV": 5.58, "gap_is_direct": false, "least_direct_gap_eV": 5.64, "density_g_per_cm3": 1.5, "volume_Å3_per_atom": 7.16, "magnetic_order": "none", "covalent_groups_of_non_metals_per_formula_unit": {"C9H18O5": 1}, "dimensions_of_bonding": 0, "is_polar": true, "nearest_neighbours_Å": {"H–O": 0.98, "C–H": 1.09}, "neighbours": {"C1, C3 and C8": "2 H at 1.09 to 1.10 Å (104 to 106° apart) and 2 C at 1.52 to 1.54 Å (C–C–C 117 to 118°)", "C2, C4, C6 and C9": "1 H at 1.09 to 1.10 Å, 1 O at 1.42 to 1.43 Å and 2 C at 1.52 to 1.55 Å", "C5": "1 H at 1.10 Å and 3 C (1 at 1.53 and 2 at 1.54 Å)", "C7": "2 H at 1.10 Å (108° apart), 1 O at 1.43 Å and 1 C at 1.53 Å (O–C–C 115°)", "H1, H2, H3, H4, H5, H8, H9, H10, H11, H15, H16, H17 and H18": "1 C at 1.09 to 1.10 Å", "H6, H12, H13 and H14": "1 O at 0.98 Å, facing 1 O at 1.75 to 1.93 Å (O–H···O 150 to 179°)", "H7": "1 O at 0.98 Å, facing 1 O at 1.73 Å (O–H···O 174°)", "O1, O2, O3, O4 and O5": "1 H at 0.98 Å and 1 C at 1.42 to 1.43 Å"}, "lowest_mixture_of_other_formulas": [{"formula": "H2O", "space_group": "R-3", "share_of_atoms": 0.469, "formation_energy_eV_per_atom": -1.067, "structure_is_from": "the Materials Project"}, {"formula": "CH4", "space_group": "I-43m", "share_of_atoms": 0.312, "formation_energy_eV_per_atom": -0.258, "structure_is_from": "the Materials Project"}, {"formula": "C", "share_of_atoms": 0.219}], "energy_above_that_mixture_meV_per_atom": 150}, "structure": {"cell": {"a": 4.886, "b": 8.977, "c": 10.442, "beta": 90.82}, "sites": [["C", "2a", 0.0449, 0, 0.3821], ["C", "2a", 0.2076, 0.1159, 0.3101], ["C", "2a", 0.2071, 0.8815, 0.4554], ["C", "2a", 0.2292, 0.9494, 0.1138], ["C", "2a", 0.2327, 0.7071, 0.2535], ["C", "2a", 0.3147, 0.7866, 0.1289], ["C", "2a", 0.3155, 0.5428, 0.2452], ["C", "2a", 0.3683, 0.7672, 0.377], ["C", "2a", 0.3911, 0.0519, 0.2068], ["H", "2a", 0.0092, 0.9588, 0.1299], ["H", "2a", 0.0087, 0.7125, 0.2595], ["H", "2a", 0.0602, 0.8207, 0.5139], ["H", "2a", 0.0928, 0.4448, 0.6862], ["H", "2a", 0.0868, 0.5591, 0.5509], ["H", "2a", 0.1197, 0.2888, 0.2007], ["H", "2a", 0.1052, 0.9829, 0.9369], ["H", "2a", 0.214, 0.7263, 0.05], ["H", "2a", 0.2329, 0.4836, 0.3279], ["H", "2a", 0.34, 0.178, 0.3777], ["H", "2a", 0.3471, 0.9348, 0.5245], ["H", "2a", 0.3738, 0.4547, 0.0752], ["H", "2a", 0.3054, 0.6886, 0.8191], ["H", "2a", 0.3629, 0.2004, 0.949], ["H", "2a", 0.4079, 0.6725, 0.441], ["H", "2a", 0.4279, 0.3082, 0.6463], ["H", "2a", 0.449, 0.4861, 0.7466], ["H", "2a", 0.4609, 0.0338, 0.7504], ["O", "2a", 0.0168, 0.2178, 0.2528], ["O", "2a", 0.2182, 0.4678, 0.1326], ["O", "2a", 0.2783, 0.9945, 0.9847], ["O", "2a", 0.3964, 0.2798, 0.8874], ["O", "2a", 0.5152, 0.171, 0.1405]], "relaxed_in": "r²SCAN+rVV10", "before_relaxation": {"source": "a measured one from the Crystallography Open Database", "space_group": "P2_1", "cell": {"a": 5, "b": 9.13, "c": 10.483, "beta": 91.43}, "sites": [["C", "2a", 0.0379, 0, 0.3761], ["C", "2a", 0.1983, 0.1135, 0.3052], ["C", "2a", 0.1989, 0.886, 0.4533], ["C", "2a", 0.2269, 0.9463, 0.1111], ["C", "2a", 0.2311, 0.7102, 0.2548], ["C", "2a", 0.3101, 0.7856, 0.1304], ["C", "2a", 0.3126, 0.548, 0.2492], ["C", "2a", 0.3604, 0.7725, 0.3785], ["C", "2a", 0.3801, 0.0508, 0.204], ["H", "2a", 0.0305, 0.9557, 0.1251], ["H", "2a", 0.0323, 0.7157, 0.2617], ["H", "2a", 0.073, 0.8321, 0.5076], ["H", "2a", 0.0777, 0.4474, 0.6868], ["H", "2a", 0.0812, 0.552, 0.565], ["H", "2a", 0.102, 0.2739, 0.206], ["H", "2a", 0.149, 0.9869, 0.945], ["H", "2a", 0.2269, 0.7283, 0.0585], ["H", "2a", 0.2425, 0.4972, 0.3248], ["H", "2a", 0.3105, 0.1696, 0.3685], ["H", "2a", 0.3248, 0.9391, 0.5111], ["H", "2a", 0.34, 0.4499, 0.092], ["H", "2a", 0.351, 0.6859, 0.832], ["H", "2a", 0.39, 0.2199, 0.945], ["H", "2a", 0.4015, 0.6893, 0.4364], ["H", "2a", 0.467, 0.318, 0.6435], ["H", "2a", 0.4731, 0.4943, 0.752], ["H", "2a", 0.4898, 0.0414, 0.746], ["O", "2a", 0.0087, 0.2123, 0.2457], ["O", "2a", 0.2182, 0.4734, 0.1366], ["O", "2a", 0.2814, 0.9859, 0.9817], ["O", "2a", 0.4051, 0.2783, 0.8833], ["O", "2a", 0.4967, 0.1695, 0.1363]]}}, "measured": ["Measured at 150 K: a = 5.000 Å, b = 9.130 Å, c = 10.483 Å and β = 91.43° (Journal of Organic Chemistry, 2006; COD 4021708). The relaxed volume is 4.3% smaller. In the measured cell, the relaxed fractional coordinates put every atom but H within 0.11 Å of its measured place, and every H within 0.27 Å. A measured place of H is often rough, above all where it was found with X-rays, which hardly see H and put it too near the atom that it is bonded to."], "notes_on_the_results": {"notes": ["DFT reaches this structure both by itself and after a learned potential has taken the relaxation's first steps. No distortion of lower symmetry was looked for, except any that an order of spins or orbitals brings, so the crystal may be unstable against one.", "The strongest bonds, judged by their lengths, form separate C₉H₁₈O₅ groups, and the shortest contact between those is H–O at 1.73 Å. Between atoms other than H it is O–O at 2.71 Å.", "No moments survive from a start with parallel spins.", "The band gap is indirect, from the zone-boundary point k = (0.5, 0, 0) to a point near k = (0.04, 0, −0.25). The least direct gap lies at Γ. Here k is in the reciprocal axes of the conventional cell."]}, "run_times": {"relaxation_and_ground_state": ["The learned potential PET-MAD, first guess at the structure, which DFT may not use (64 atoms): 44 s on 4 vCPUs (Intel Xeon).", "r²SCAN+rVV10 single point, 2 runs (64 atoms, 24 k-points, spin-polarised): 17 s each on 16 vCPUs (AMD EPYC).", "r²SCAN+rVV10 relaxation, 4 runs (64 atoms): from 15 s (16 k-points, 6 steps) to 92 s (24 k-points, 11 steps) on 16 vCPUs (AMD EPYC), summing to 2.6 min.", "r²SCAN+rVV10 single point with band energies, 4 runs (64 atoms, 24 k-points): from 11 s (bands at 10 k-points) to 29 s (bands at 62 k-points) on 16 vCPUs (AMD EPYC), summing to 64 s.", "Together these used 71 vCPU-minutes."]}}